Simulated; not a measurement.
{"formula": "CsScMo2O8", "space_group": "P-3m1", "property": "point defect", "of": {"defect": "Mn on Sc's site"}, "method": {"name": "r²SCAN supercell at one k-point, searched from several starting structures in PBEsol, corrected for its size, and set against HSE06's band edges", "program": "VASP 6.6.1, with our DFT code for the band edges and the permittivity, and pydefect 0.10.1 for the correction", "known_error": "Twenty-nine levels of Ti to Cu, nearly all in tetrahedral semiconductors, were 0.2 eV from measured ones on average, but both in gaps of over 3.5 eV were 0.8 too high; formation energies were 0.5 eV off for Schottky and Frenkel pairs, nearly all in halides, and a like calculation of neutral oxygen vacancies was 0.8 eV off."}, "notes": ["Charges from +4 to −2 were calculated, in a supercell of 48 atoms whose images lie 10.0 Å apart. There, at one mean-value k-point, away from Γ, VASP relaxed 40 defect structures with PBEsol, and then, with r²SCAN, the best at each charge that the defect held. A relaxation stops, often at its first step in the second functional, once it is predicted to gain under 4 meV more in the first or 8 meV in the second, and that gain is counted. One that runs out of steps may have up to 50 meV left. The size correction (after Kumagai and Oba) uses a static permittivity of 5.5 to 8.4 by axis.", "Where Mn has a partly filled d or f shell, its levels are less sure, since r²SCAN misplaces such a shell.", "Only the nearest neighbours are listed, so longer bonds may be left out.", "The remaining notes are on the crystal's structure and ground state.", "In a wide-gap oxide of Ti, V, Nb, Ta, Mo or W, the gap in r²SCAN is typically 0 to 15% below the measured edge of absorption, by our tests."], "caution": "Some of these results are doubtful; see the notes after them.", "values": {"stable_charges": null, "transition_levels": null, "formation_energy_with_fermi_level_at_valence_band_top_eV": null, "formation_energy_with_fermi_level_in_mid_gap_eV": null}, "structure": {"cell": {"a": 5.837, "c": 8.083}, "sites": [["Cs", "1a", 0, 0, 0], ["Sc", "1b", 0, 0, 0.5], ["Mo", "2d", "1/3", "2/3", 0.2777], ["O", "2d", "1/3", "2/3", 0.0646], ["O", "6i", 0.1662, 0.8338, 0.3464]], "relaxed_in": "r²SCAN", "starting_structure": "a calculated one from the Materials Cloud three-dimensional crystals database, as copied in the data set Massive Atomic Diversity"}, "ground_state": {"method": "r²SCAN", "program": "our DFT code", "energy_above_hull_meV_per_atom": 0, "magnetic_order": "none"}, "notes_on_the_results": {"notes": ["The band edges are HSE06's, by our DFT code, 5.2 eV apart. Aligned by the mean electrostatic potential, HSE06's valence-band top lies 0.69 eV below r²SCAN's, and its conduction-band bottom 0.39 eV above r²SCAN's, whose gap is 4.13 eV with the supercell's settings. Unless it is said below, a deep level stays put while those edges move, so its depth changes by that edge's shift.", "The defect's levels aren't settled, since at a charge of +4 a run didn't finish or didn't settle.", "The study goes on without counting those runs of the defect, so none of the numbers below is settled. That leaves no calculated state at a charge of +4, though one there may be stable. It may lie far lower, so any formation energy below may be far too high, and any charge beyond those that were calculated is a guess. As the Fermi level rises through the gap, the defect's charge goes from +1 to 0, then −1. (+1/0) lies 2.42 eV above the valence-band top and 2.78 eV below the conduction-band bottom. (0/−1) lies 3.35 eV above the valence-band top and 1.85 eV below the conduction-band bottom.", "At a charge of +1, with three unpaired electrons and 95% of the atoms' spin on one Mn, it has 6 O at 1.88 Å, where Sc had 6 O at 2.09 Å. At a charge of 0, with four unpaired electrons and 93% of the atoms' spin on one Mn, it has 6 O at 1.91 to 2.16 Å, where Sc had 6 O at 2.09 Å. At a charge of −1, with five unpaired electrons and 93% of the atoms' spin on one Mn, it has 6 O at 2.11 Å, where Sc had 6 O at 2.09 Å.", "Formation energy, not settled: 0.11 eV with the Fermi level in mid-gap (−2.31 eV at the valence-band top and −1.75 eV at the conduction-band bottom), under the conditions of growth that favour the defect most, with chemical potentials, counted from the elements at 0 K, of −3.33 eV for Mn and −8.30 eV for Sc, in equilibrium with solid MnO₂ from the Materials Project, solid Cs₂Mo₃O₁₀ from the Materials Project and solid MnMoO₄ from the Materials Project. Where the energy is below zero, the defect would form until it had moved the Fermi level.", "At a charge of +1 the defect can capture an electron from the conduction-band bottom, which frees 2.78 eV. Its luminescence isn't settled, since its levels aren't, so these numbers are only for information. The atoms then move, by 4.6 amu^½ Å in mass-weighted distance, and give 1.25 eV to phonons, so the emission peaks at 1.54 eV. Of that relaxation, 0.36 eV is the correction for the cell's size, mostly for the ions' polarisation beyond it. The motion and its forces are only those within the cell. By the forces that set off that motion, the phonons' mean energy is 78 meV, and so the Huang–Rhys factor is 16. That makes the band 0.73 eV wide at half its height in the cold, and 0.77 eV at 300 K. The two states' parabolas cross 0.48 eV up, which is the classical barrier to capture without light. Any error in HSE06's gap passes into these energies."]}, "run_times": {"this_property": ["Our DFT code, r²SCAN single point (12 atoms, 48 k-points): 6 s on 4 vCPUs (AMD EPYC).", "Our DFT code, HSE06 single point (12 atoms, 36 k-points): 18 s on 16 vCPUs (AMD EPYC).", "Our DFT code, r²SCAN single point with band energies (12 atoms, 100 k-points, bands at 4 k-points): 7 s on 4 vCPUs (AMD EPYC).", "Our DFT code, r²SCAN DFPT Γ-point phonons, permittivity and Born charges with their ground state (12 atoms, 48 k-points, further k-points of its own for the field's response): 25 s on 16 vCPUs (AMD EPYC).", "pydefect, finite-size charge corrections, 41 runs: 2 to 3 s each on 4 vCPUs, summing to 99 s.", "Its runs, timed or not, include those on the perfect crystal, and any on an element, but not those behind its hull of competing phases."]}}